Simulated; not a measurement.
{"kind": "a ferroelectric domain wall in a random alloy", "material": "Al₀.₅₀₀Mg₀.₂₅₀Hf₀.₂₅₀N", "phase": "wurtzite (P6₃mc), whose non-polar parent has flat hexagonal layers. That phase is assumed, and needn't be the stable one, nor switch in practice", "condition": "on its own relaxed lattice", "wall": "180° wall on (11-20), the armchair inversion boundary", "method": "Plane-wave PAW DFT at 0 K, with no applied field and no zero-point energy, in the DFT code, whose builds are named with the runs below. The main method is r²SCAN+rVV10, on whose forces the structures were relaxed. The periodic cell has 240 sites and two walls, and is 25 Å long. It holds one random arrangement (number 1), with the guests spread evenly over the planes, and its lattice is the single domain's, relaxed in the host's shape. The wall's energy is the mean of four walls, from two cells in which the domains have changed places, so that the alloy's local preference for either domain cancels. One wall was then put at four places, 1.7 Å apart, which climbing elastic bands join, with the wall held flat, so that all the rows of atoms in one plane reverse together. A wall that moves row by row meets lower barriers. The learned potential PET-MAD proposed starts and steps. It relaxed 6 shaken copies of each single domain, 11 of each place of the wall and several starting paths for each band, and DFT tried the lowest. A copy of a single domain in which a row had reversed wasn't counted, though in a rich alloy one can be lower. The values in r²SCAN, PBEsol, LDA and HSE06 are single points on the main method's structures, stretched as each one's lattice of the pure host is, which tend to agree better than separate relaxations would. In a rich alloy the pure host's stretch leaves the other methods under stress. The DFT code's energies are on a shifted 2×2×1 k-mesh, at a cutoff of 540 eV (510 in HSE06). Its search for lower electronic states was on for each of those points, which were closed shells, without spin.", "numerical_checks": "One arrangement in a small cell is only a sample. Along one series of AlScN the wall's energy strayed from a smooth trend by up to about 20%. Barriers hold only for the cell that is named, since in AlN eight lone defects' effects on one changed by 100% of their mean size, on average, in a cell of twice the area.", "series": ["The 180° wall on (11-20), the armchair inversion boundary, in AlN alloyed with Mg and Hf in the ratio 1:1, in arrangement 1, changing the share of its Al that is replaced", "The 180° wall on (11-20), the armchair inversion boundary, in AlN with about 50% of its Al replaced, in arrangement 1, changing the guests"], "lab_check": "No measured barrier or binding energy was found, nor any directly measured wall energy, so those are unchecked. The main method met five of six marks on walls' structure and gap, which were set beforehand. At GaN's (10-10) wall one domain's Ga layers lie 7.5 pm along c from the other's N layers, against a measured 8 ± 1 (7% less), and the wall expands by 4.7 pm, against 0 ± 4, which is the miss (1.7% of the planes' spacing; Labat et al., doi:10.1021/acsnano.5b03857). That plane is lower than (11-20), as is seen. The gap there is unchanged within 0.4%, where luminescence suggests a fall of 0.55% (arXiv:1607.04036). That met its mark only barely, so small changes of a gap shouldn't be trusted. In GaN with 31% Sc, the steps between facing columns are 2% larger for the metals, and 15% smaller for N, than those imaged in a film that its authors modelled at that share (arXiv:2312.08645).", "wall_energy_mJ_per_m2": {"r²SCAN+rVV10": 209, "r²SCAN": 203, "PBEsol": 195, "LDA": 204, "HSE06": 197}, "mean_barrier_of_the_three_steps_in_both_directions_mJ_per_m2": {"r²SCAN+rVV10": 108, "r²SCAN": 110, "PBEsol": 98, "LDA": 102, "HSE06": 108}, "agreement": "The methods agree on the sign of the wall's energy, and span 7% of the largest value. The methods agree on the sign of the mean barrier to one step of the wall, and span 11% of the largest value.", "frame": "The wall lies in the xy plane, with the domain A above it and B below, and a step moves it upwards, so that B grows. From the non-polar parent, A's cations are shifted against its anions towards +x, and B's towards −x, and at a 90° wall both towards +z as well. A row is a line of atoms along x.", "steps": [{"band": 1, "cations_in_the_rows_that_reverse": {"Al": 4, "Mg": 2, "Hf": 2}, "barrier_upwards_and_downwards_eV": {"r²SCAN+rVV10": [0.642, 0.766], "r²SCAN": [0.654, 0.786], "PBEsol": [0.598, 0.753], "LDA": [0.592, 0.752], "HSE06": [0.643, 0.766]}}, {"band": 2, "cations_in_the_rows_that_reverse": {"Mg": 2, "Al": 4, "Hf": 2}, "barrier_upwards_and_downwards_eV": {"r²SCAN+rVV10": [1.184, 0.983], "r²SCAN": [1.198, 0.997], "PBEsol": [1.071, 0.886], "LDA": [1.11, 0.914], "HSE06": [1.183, 0.978]}}, {"band": 3, "cations_in_the_rows_that_reverse": {"Al": 4, "Mg": 2, "Hf": 2}, "barrier_upwards_and_downwards_eV": {"r²SCAN+rVV10": [0.494, 0.582], "r²SCAN": [0.511, 0.583], "PBEsol": [0.436, 0.485], "LDA": [0.444, 0.523], "HSE06": [0.479, 0.577]}}], "in_r²SCAN+rVV10": {"lattice_Å": {"a": 3.318, "c": 4.981}, "shift_between_the_domains_as_a_share_of_the_pure_host's": 0.836, "wall's_area_in_the_cell_Å2": 114.5, "pure_host's_wall_energy_mJ_per_m2": 299, "bonds_and_charges": {"about": "An ion's neighbours are the counter-ions within 1.27 times the mean of its three shortest bonds.", "in_a_single_domain": {"Al": {"ions_by_number_of_neighbours": {"4": 60}, "shortest_mean_longest_bond_Å": [1.804, 1.916, 2.09], "least_and_most_Bader_charge": [2.48, 2.5]}, "N": {"least_and_most_Bader_charge": [-2.5, -1.88]}, "Mg": {"ions_by_number_of_neighbours": {"4": 30}, "shortest_mean_longest_bond_Å": [1.936, 2.071, 2.23], "least_and_most_Bader_charge": [1.69, 1.7]}, "Hf": {"ions_by_number_of_neighbours": {"4": 26, "5": 4}, "shortest_mean_longest_bond_Å": [1.938, 2.071, 2.602], "least_and_most_Bader_charge": [2.29, 2.35]}}, "within_2.9_Å_of_the_walls": {"Al": {"ions_by_number_of_neighbours": {"4": 31, "5": 1}, "shortest_mean_longest_bond_Å": [1.798, 1.918, 2.227], "least_and_most_Bader_charge": [2.48, 2.5]}, "N": {"least_and_most_Bader_charge": [-2.5, -1.94]}, "Mg": {"ions_by_number_of_neighbours": {"4": 16}, "shortest_mean_longest_bond_Å": [1.961, 2.082, 2.562], "least_and_most_Bader_charge": [1.7, 1.7]}, "Hf": {"ions_by_number_of_neighbours": {"4": 13, "5": 3}, "shortest_mean_longest_bond_Å": [1.962, 2.075, 2.58], "least_and_most_Bader_charge": [2.29, 2.37]}}}}, "gap_on_the_k-mesh,_which_misses_Γ,_in_a_single_domain_and_with_the_walls_eV": {"r²SCAN+rVV10": [2.76, 2.55], "HSE06": [3.55, 3.38]}, "structure_in_r²SCAN+rVV10": {"about": "The atoms within 2.9 Å of the plane where the domains were joined, in Å.", "cell": [[9.962, 0.0, 0.0], [0.0, 11.494, 0.0], [0.014, 2.774, 24.951]], "atoms": ["Mg -0.216 4.778 -2.398", "Al 2.178 6.622 -2.524", "N 0.329 6.666 -2.575", "N 2.666 4.721 -2.405", "Hf -0.182 10.541 -2.630", "Al 2.228 1.022 -2.388", "N 0.331 1.090 -2.525", "N 2.687 10.658 -2.534", "Mg 4.780 4.795 -2.487", "Al 7.183 6.641 -2.435", "N 5.361 6.729 -2.340", "N 7.664 4.804 -2.418", "Hf 4.763 10.510 -2.589", "Al 7.234 0.965 -2.560", "N 5.374 0.924 -2.661", "N 7.657 10.533 -2.625", "Al -0.253 1.912 -0.816", "Al 2.329 3.660 -0.874", "N 0.389 3.679 -0.787", "N 2.732 1.855 -0.822", "Mg -0.140 7.514 -0.871", "Hf 2.243 9.490 -0.855", "N 0.154 9.552 -0.916", "N 2.732 7.454 -0.834", "Mg 4.836 1.796 -0.855", "Al 7.158 3.741 -0.948", "N 5.274 3.736 -0.845", "N 7.781 1.971 -1.078", "Al 4.699 7.557 -0.888", "Hf 7.320 9.412 -0.880", "N 5.155 9.437 -0.801", "N 7.707 7.460 -0.782", "Mg 0.267 10.589 0.915", "Al 2.908 0.865 0.825", "N -0.142 1.048 0.831", "N 2.397 10.547 0.791", "Hf 0.455 4.665 0.941", "Al 2.876 6.634 0.831", "N -0.194 6.585 0.972", "N 2.600 4.675 0.906", "Al 5.280 10.456 0.902", "Mg 7.732 0.943 0.814", "N 4.799 0.695 0.845", "N 7.252 10.441 0.819", "Hf 5.179 4.734 0.841", "Al 7.893 6.531 0.815", "N 4.783 6.779 0.858", "N 7.344 4.705 0.765", "Al 0.388 7.608 2.429", "Mg 2.901 9.549 2.470", "N -0.273 9.338 2.482", "N 2.278 7.538 2.334", "Al 0.391 1.743 2.476", "Al 2.987 3.570 2.559", "N -0.188 3.573 2.505", "N 2.376 1.796 2.472", "Al 5.337 7.578 2.446", "Hf 7.699 9.469 2.533", "N 5.083 9.457 2.556", "N 7.244 7.404 2.416", "Mg 5.281 1.642 2.552", "Hf 7.732 3.599 2.536", "N 4.890 3.703 2.597", "N 7.299 1.689 2.684"]}, "run_times": ["r²SCAN+rVV10 relaxation of the unit cell, with starts or steps proposed by the learned potential PET-MAD, and its Berry phases (4 atoms): 26 s on 8 vCPUs (AMD EPYC).", "r²SCAN+rVV10 relaxations and elastic bands of a clean wall in the DFT code, with starts or steps proposed by the learned potential PET-MAD (60 atoms): 322 s on 8 vCPUs (AMD EPYC).", "r²SCAN+rVV10 single points, with a search for lower electronic states (60 atoms): 61 s on 8 vCPUs (AMD EPYC).", "r²SCAN+rVV10 relaxations of the alloy's two single domains, in the DFT code, with starts or steps proposed by the learned potential PET-MAD (240 atoms): 804 s on 16 vCPUs (Intel Xeon 6975P-C).", "r²SCAN+rVV10 relaxations of the alloy with the wall at one place, in the DFT code, with starts or steps proposed by the learned potential PET-MAD, 5 runs (240 atoms): 408 to 838 s each on 16 vCPUs (AMD EPYC 9755, Intel Xeon, Intel Xeon 6975P-C).", "r²SCAN+rVV10 elastic bands of one step of the wall, in the DFT code, with starts or steps proposed by the learned potential PET-MAD, 3 runs (240 atoms): 2,381 to 6,074 s each on 16 vCPUs (Intel Xeon).", "r²SCAN+rVV10 single points, with a search for lower electronic states (240 atoms): 5,441 s on 16 vCPUs (Intel Xeon).", "r²SCAN relaxation of the unit cell, with starts or steps proposed by the learned potential PET-MAD, and its Berry phases (4 atoms): 22 s on 8 vCPUs (AMD EPYC).", "r²SCAN single points, with a search for lower electronic states (240 atoms): 2,915 s on 16 vCPUs (Intel Xeon).", "PBEsol relaxation of the unit cell, with starts or steps proposed by the learned potential PET-MAD, and its Berry phases (4 atoms): 20 s on 8 vCPUs (AMD EPYC).", "PBEsol single points, with a search for lower electronic states (240 atoms): 566 s on 16 vCPUs (AMD EPYC).", "LDA relaxation of the unit cell, with starts or steps proposed by the learned potential PET-MAD, and its Berry phases (4 atoms): 17 s on 8 vCPUs (AMD EPYC).", "LDA single points, with a search for lower electronic states (240 atoms): 1,673 s on 16 vCPUs (Intel Xeon).", "HSE06 relaxation of the unit cell, with starts or steps proposed by the learned potential PET-MAD (4 atoms): 19 s on 8 vCPUs (AMD EPYC).", "HSE06 single points, with a search for lower electronic states (240 atoms): 8,702 s on 32 vCPUs (AMD EPYC)."]}